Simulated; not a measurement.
{"formula": "SrP2", "space_group": "P2_1/c", "property": "large polarons", "method": {"name": "r²SCAN, by Fröhlich's model and Feynman's solution of it, from the band masses, the Born charges and the vibrations at Γ", "program": "dft", "known_error": "In our tests on six simple semiconductors and halides, the electrons' coupling lay within 20% of the value that follows from measurements in five (listed by Devreese, arXiv:cond-mat/0004497) and was half of it in CuCl (whose measured phonon we took from memory), and holes, edges of d or f bands and compounds of Pb, Bi or Po weren't tested."}, "notes": ["Masses are in electron masses, at the polar phonons' energy from each band edge, and α is the Fröhlich coupling. The model leaves out short-range forces, which can trap a carrier whatever its α.", "Here k is in the reciprocal vectors of the cell that is given."], "caution": "Some of these results are doubtful; see the notes after them.", "structure": {"cell": {"a": 6.152, "b": 11.947, "c": 7.499, "beta": 126.8}, "sites": [["Sr", "2a", 0, 0, 0], ["Sr", "4e", 0.2907, 0.1667, 0.6869], ["P", "4e", 0.1609, 0.6932, 0.3326], ["P", "4e", 0.2912, 0.6319, 0.9345], ["P", "4e", 0.4309, 0.6017, 0.2831]], "relaxed_in": "r²SCAN", "starting_structure": "a calculated one from the Materials Project"}, "values": {"electron_frohlich_coupling": 1.04, "electron_polaron_binding_meV": 24, "electron_polaron_mass_m_e": 0.66, "hole_frohlich_coupling": 1.13, "hole_polaron_binding_meV": 26, "hole_polaron_mass_m_e": 0.98, "mean_longitudinal_polar_phonon_meV": 22}, "ground_state": {"method": "r²SCAN", "program": "dft", "energy_above_hull_meV_per_atom": 0, "magnetic_order": "none"}, "notes_on_the_results": {"notes": ["ε∞ is 8.49 and ε₀ is 15.3, and 1/ε∞ − 1/ε₀, as a mean over directions, is 0.0529. The longitudinal polar modes that screen most lie between 17 and 28 meV.", "Electrons, at Γ: the conductivity mass is 0.54, and α uses ⟨√m⟩² = 0.60. Summed over the polar modes, α is 1.04, and with a mean phonon of 22 meV the length √(ħ/2mω) is 16.9 Å. The polaron is bound by 23.6 meV, and its mass is 0.66. With the band's anisotropy, the coupling adds to the polaron's mass, to first order, as α = 1.16 would in a round band. By direction and band, the masses run from about 0.29 to 1.0 or more, so one mass stands for them only roughly.", "Holes, at a point near k = (0.31, 0, 0.15): the conductivity mass is 0.79, and α uses ⟨√m⟩² = 0.73. Summed over the polar modes, α is 1.13, and with a mean phonon of 22 meV the length √(ħ/2mω) is 15.3 Å. The polaron is bound by 25.6 meV, and its mass is 0.98. At 0.19 Å⁻¹ from this edge the band is still within 0.02 eV of it, where even the heaviest fitted mass would put it 0.11 eV away. So the band is flatter along that way than the model takes it to be, or has another valley there, and these carriers' values are rough.", "Each band within 0.12 eV of an edge is calculated out to 0.4 Å⁻¹ from it, and interpolated smoothly between the calculated directions. The conductivity mass is from the carriers' mean squared speed in those bands, by Boltzmann's weights. Their kT is set to two fifths of the phonons' energy, so that a parabolic band's current would be carried at that energy.", "For the coupling and the range of masses, a band is taken as a parabola in each direction, which understates α and the polaron's mass where it flattens further out. Where it doesn't reach the phonons' energy, the parabola is fitted where it comes nearest to that, and is rough. In the coupling, a split-off band counts by its Boltzmann factor at 300 K, or is left out if it's over 0.04 eV away and flat in some direction. A polaron's mass is the conductivity mass times the factor that Feynman's whole solution gives for the ellipsoid that best fits its band.", "With so narrow a calculated gap, ε∞ and a light band's mass can be far off, and the polarons' values with them.", "The remaining notes are on the crystal's structure and ground state.", "At its size, the gap in r²SCAN is typically 20 to 40% too narrow, by our tests, and can be under half the real one."]}, "run_times": {"this_property": ["r²SCAN DFPT Γ-point phonons, permittivity and Born charges with their ground state (18 atoms, 60 k-points, further k-points of its own for the field's response): 1.9 min on 16 vCPUs (AMD EPYC).", "r²SCAN single point with band energies, 2 runs (18 atoms, 20 k-points): 15 s (bands at 105 k-points) and 23 s (bands at 197 k-points) on 16 vCPUs (AMD EPYC).", "r²SCAN single point with band energies, 3 runs (18 atoms, 20 k-points): from 9 s (bands at 1 k-point) to 13 s (bands at 10 k-points) on 4 vCPUs (AMD EPYC), summing to 35 s.", "Together these used 42 vCPU-minutes."]}}